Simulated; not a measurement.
{"fragment": "Ru(PF3)", "formula": "RuPF3", "face": "RuAl(110)", "about": "Part of a network of reactions for the thermal atomic layer deposition of RuAl on itself. The slab was cut from the crystal at rev-vdW-DF2's lattice (a = 2.993 Å), and is 6.3 Å thick, with its lowest 50% of atoms held and Al and Ru outermost. In rev-vdW-DF2 its surface energy is 42% above that of the lowest face that was tried, (100), at chemical potentials midway between those of the film's equilibria with its two neighbouring solids. In rev-vdW-DF2's tests of this slab with Cl, CO and an adatom, a finer k-mesh than the energies' moved an energy of adsorption by up to 0.007 eV (0.4%), a wider cell (where the site was the same) by 0.01 eV (0.6%), and more held layers by 0.05 eV (2.7%), where the percentages are of those energies' mean size. The clean slab has no moment in rev-vdW-DF2, but r²SCAN+rVV10 has a magnetic state that is 1 meV an atom lower, which isn't used.", "method": "Plane-wave PAW DFT. rev-vdW-DF2 made the structures and vibrations, from starts that learned potentials proposed, and r²SCAN+rVV10, optB88-vdW and RPBE are single points on those structures. optB88-vdW is close kin to rev-vdW-DF2, so their agreement shows little, and RPBE has no dispersion, so it binds large fragments too weakly. A star marks what is adsorbed. Each fragment is alone in its cell on a clean face, where a film that grows is crowded and rough. Energies are electronic, with no zero-point energy unless they say so. The slab is Al32Ru32, with its lowest 32 atoms held, in a cell of 1.01 nm² by 25 Å, with a dipole correction. Its k-mesh is 2×2 shifted for structures and 3×3 for energies, which are extrapolated from a Gaussian smearing of 0.2 eV. Each energy had a search for lower electronic states. rev-vdW-DF2's also tested for a magnet, and the other methods have spin only where it found one. Free molecules and solids were relaxed in rev-vdW-DF2 too, in cells and meshes of their own, and each method has one cutoff for them and the slab. Atoms count as bonded within 1.22 times the sum of their covalent radii plus 0.1 Å, and hollows of different stacking aren't told apart. Wavenumbers are with the slab held still, so by the reduced mass the stretch of a bond to one of its atoms is too low, by up to about half where that atom is much the lighter.", "search": "The learned potential PET-MAD relaxed 112 starts, which were made by docking it at random sites. It then tried 96 changes to the lowest. Another learned potential relaxed 144 more starts. DFT relaxed 6 of the proposed structures.", "known_errors": ["Against 9 binding energies of H, O and small molecules on Ru, Rh and Ir, derived from measurements, the mean absolute error was 0.33 eV (29% of the mean size) in rev-vdW-DF2, 0.49 (43%) in r²SCAN+rVV10, 0.33 (29%) in optB88-vdW and 0.29 (25%) in RPBE. In rev-vdW-DF2, all of them were too strong. RPBE's error is mostly that of NH₃ and two alkanes, which it binds too weakly or not at all. In rev-vdW-DF2, 7 differences between them of over 0.2 eV (0.61 on average) were 25% off, and 100% had the right sign. So rev-vdW-DF2 missed our pass mark (0.2 eV and 25%, with differences under 50% off and 85% right in sign). Trends between faces are barely tested. No measured case had a halogen, a precursor or a large ligand, or was on Mo or a compound.", "In all 26 whole reactions that were checked against tabulated enthalpies (of metal halides, carbonyls and RuO₄), all four methods put the way from the gaseous precursor to the film too far uphill, by a mean 1.6 to 1.9 eV a molecule (47% to 57% of the mean size). Their spread doesn't show this error, and how it's shared among the steps is unknown.", "A random 75 early fragments were searched again, about three times as hard and from another seed. In rev-vdW-DF2 that found a state over 0.1 eV lower (3% of a mean formation energy) in 6 of them, by at most 0.8 eV. The larger ones among them had had about 50 to 65 starts on PET-MAD, where later ones have 112."], "first_starts_that_became_something_else_on_PET-MAD": {"Ru(PF2)* + F*": 20, "Ru(PF)* + 2 F*": 10, "Ru(PF2)F*": 2, "RuP* + 3 F*": 2, "others": 1}, "formation_energy_eV": {"reaction": "Ru(solid) + 3 HF(g) + PH3(g) → Ru(PF3)* + 3 H2(g)", "rev-vdW-DF2": -1.34, "r²SCAN+rVV10": -1.58, "optB88-vdW": -1.56, "RPBE": -0.64, "range": "0.94 eV, 73% of their mean size (0.24 eV without RPBE)", "signs": "agree"}, "in_rev-vdW-DF2": {"bonded": "Ru to 2 Al and 2 Ru", "bonds_to_the_slab_Å": {"Ru1–Ru(s)": [2.29, 2.46], "Ru1–Al(s)": [2.6, 2.6]}, "own_bonds_Å": {"Ru1–P3": 2.25, "F2–P3": 1.58, "P3–F4": 1.58, "P3–F5": 1.58}, "bader_charge_e": -0.77, "bader_charges_e": {"Ru1": -0.68, "F2": -0.8, "P3": 2.31, "F4": -0.8, "F5": -0.79}, "work_function_eV": {"clean": 4.91, "with_it": 5.22}, "d_band_centre_of_the_bonded_atoms_when_clean_eV": -0.83, "largest_move_of_a_slab_atom_Å": 0.24, "wavenumbers_cm-1": "15 28 32 93 107 137 181 205 243 334 338 475 797 804 812", "poses_and_their_eV_above_it_on_the_structures_mesh": [["Ru to 2 Al and 2 Ru", 0.0], ["Ru to 2 Al and 2 Ru; P to 1 Ru", 0.03]], "structure_Å": "Ru1 0.00 0.00 1.58; F2 -2.34 -1.22 3.64; P3 -0.78 -1.09 3.40; F4 -0.41 -2.61 3.65; F5 -0.39 -0.53 4.83; Al(s) 1.81 -1.13 0.10; Al(s) -1.67 1.33 0.10; Ru(s) 1.03 1.46 -0.11; Ru(s) -0.93 -1.32 -0.04"}, "run_times": ["a search for a fragment's poses with the learned potential PET-MAD (69 atoms): 633 s on 16 vCPUs (Intel Xeon).", "relaxations with a learned potential, and not DFT (69 atoms): 26 s on one shared H100.", "rev-vdW-DF2 relaxation of a slab, 7 runs (64 to 69 atoms): 22 to 858 s each on 16 vCPUs (AMD EPYC, Intel Xeon).", "rev-vdW-DF2 single point on a slab, with a search for lower electronic states, 4 runs (64 to 69 atoms): 15 to 615 s each on 16 vCPUs (AMD EPYC, Intel Xeon).", "r²SCAN+rVV10 single point on a slab, with a search for lower electronic states, 2 runs (64 to 69 atoms): 135 to 202 s each on 16 vCPUs (Intel Xeon).", "optB88-vdW single point on a slab, with a search for lower electronic states, 2 runs (64 to 69 atoms): 29 to 53 s each on 16 vCPUs (AMD EPYC).", "RPBE single point on a slab, with a search for lower electronic states, 2 runs (64 to 69 atoms): 24 to 51 s each on 16 vCPUs (AMD EPYC, Intel Xeon).", "rev-vdW-DF2 force constants of an adsorbate by finite differences in the DFT code (69 atoms): 261 s on 16 vCPUs (AMD EPYC)."]}